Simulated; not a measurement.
{"formula": "Mg3Ga2S6", "space_group": "R3", "property": "surface energy and band edges", "of": {"face": "(1 0 -1 1)", "terminations": ["half a plane of Ga, with S at 0.43 Å beneath it as cut", "half a plane of Ga, with S at 0.69 Å beneath it as cut"]}, "method": {"name": "r²SCAN on a slab, with HSE06 for the band edges that are marked so", "program": "dft", "known_error": "In our tests on ten faces, ionisation energies were on average 0.4 eV off in HSE06 and 0.8 in r²SCAN, and up to 1.1 and 1.7 too low (MgO), and seven faces' affinities 0.3 and 0.4 eV off on average, and up to 0.9 and 1.2; the surface energy is untested."}, "notes": ["The band edges are the crystal's own, and leave out the face's states in the gap, which either side may hold.", "The cut leaves half of one plane on each side, and a face that ends in a whole plane can have very different values.", "The slab's two sides differ, so its energy and stress are their means, and any pair of numbers is in the order of the terminations.", "The slab is bare and stoichiometric. A learned potential (PET-OMat) chose its cut and starting positions, from which r²SCAN relaxed it, with its middle held. A reconstruction may have been missed.", "The remaining notes are on the crystal's structure and ground state.", "The gap in r²SCAN is typically 20 to 30% too narrow, by our tests."], "caution": "Some of these results are doubtful; see the notes after them.", "values": {"mean_surface_energy_J_per_m2": 0.6, "ionisation_energy_eV": [6.79, 6.42], "electron_affinity_eV": [4.22, 3.85], "ionisation_energy_hse06_eV": [7.25, 6.84], "electron_affinity_hse06_eV": [4.03, 3.63], "filled_surface_states_above_valence_top_eV": 0.39, "mean_tensile_surface_stress_averaged_over_directions_N_per_m": 0.0, "outer_atoms_move_out_from_slab_middle_A": [{"Ga": -2.6}, {"Ga": -1.46}]}, "structure": {"cell": {"a": 6.847, "c": 18.776}, "sites": [["Mg", "9b", 0.0048, 0.3163, 0], ["Ga", "3a", 0, 0, 0.1697], ["Ga", "3a", 0, 0, 0.5062], ["S", "3a", 0, 0, 0.2916], ["S", "3a", 0, 0, 0.6289], ["S", "3a", 0, 0, 0.9505], ["S", "9b", 0.0366, 0.3352, 0.1314]], "relaxed_in": "r²SCAN", "starting_structure": "a calculated one, made by putting other elements into a structure from the Materials Project or the Crystallography Open Database and relaxing it with the learned potential PET-OMat", "slab": {"atoms": 66, "thickness_A": 17.0, "surface_cell": {"a": 7.4, "b": 12.19, "gamma": 95.0}}}, "ground_state": {"method": "r²SCAN", "program": "dft", "energy_above_hull_meV_per_atom": 54, "magnetic_order": "none"}, "notes_on_the_results": {"notes": ["Relaxing forms new Ga–S bonds of 2.30 Å in place of severed ones.", "It moves Ga atoms by up to 2.8 Å, so the values are of a face that has rearranged, and may no longer end as it was cut.", "The cut breaks 4.5 Ga–S (2.30 Å) and 4.5 Mg–S (2.46 to 2.48 Å) bonds per nm², for the two new faces together.", "Another cut of this face gives 0.69 J/m², as the mean of its two sides."]}, "run_times": {"this_property": ["The learned potential PET-OMat, first guess at the structure, which DFT may not use (11 atoms): 16 s on 4 vCPUs (AMD EPYC).", "The learned potential PET-OMat, screening and relaxations of candidate slabs, 4 runs (at most 128 atoms): from 58 s (1 face) to 7.3 min (14 faces) on 16 vCPUs, summing to 11 min.", "r²SCAN single point, 19 runs: from 11 s (55 atoms, 6 k-points, cell with vacuum) to 6.6 min (66 atoms, 40 k-points, cell with vacuum) on 16 vCPUs, summing to 25 min.", "r²SCAN single point, 5 runs: from 26 s (11 atoms, 45 k-points) to 2.3 min (33 atoms, 4 k-points, cell with vacuum) on 4 vCPUs (Intel Xeon), summing to 5.7 min.", "r²SCAN relaxation in a fixed cell, 7 runs (cell with vacuum): from 21 s (55 atoms, 6 k-points, 6 steps) to 2.2 min (66 atoms, 6 k-points, 6 steps) on 16 vCPUs, summing to 9.3 min.", "r²SCAN single point with band energies, 3 runs (bands at 17 k-points, cell with vacuum): from 69 s (55 atoms, 6 k-points) to 5.4 min (66 atoms, 40 k-points) on 16 vCPUs (Intel Xeon), summing to 9.3 min.", "r²SCAN single point with band energies, 2 runs (11 atoms, bands at 1 k-point): 12 s (3×3×3 k-mesh) and 15 s (50 k-points) on 4 vCPUs (Intel Xeon).", "HSE06 single point with band energies (11 atoms, 50 k-points, bands at 1 k-point): 11 s on 16 vCPUs (AMD EPYC).", "HSE06 single point, 3 runs (cell with vacuum): from 71 s (33 atoms, 4 k-points) to 4.3 min (44 atoms, 6 k-points) on 16 vCPUs (Intel Xeon), summing to 6.8 min.", "Together these used 17 vCPU-hours.", "These runs were for 5 cuts of its faces together."]}}